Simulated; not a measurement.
{"formula": "U3Al2Si3", "space_group": "I4cm", "property": "magnetic ground state among collinear orders", "method": {"name": "r²SCAN", "program": "dft", "known_error": "On compounds of Ce, Yb and the actinides in our tests, it told rightly whether a magnet has a net moment or is an antiferromagnet in 29 of 41, and gave moments to 30 of 43 that have no magnetic order."}, "notes": ["The moments are spins alone, and a site's is that within a sphere whose radius is about 0.4 of its atom's shortest bond.", "A label such as U1 counts that element's sites, in the structure's order.", "The values with spin–orbit coupling rest on a further run, with no atom moved and the spins started along c. All the others leave it out.", "A partly filled 5f shell has several states in r²SCAN, and a calculation can end in one that is up to 0.1 eV per atom above the lowest, with another gap and another ranking of the magnetic orders. In our tests, r²SCAN's volumes for metals with moments on uranium ran from 4% too small to 7% too large.", "The moments on uranium are the spins alone, without the orbital moment, which opposes the spin and is usually as large or larger. The real moments on uranium, and their order, may be quite different, and in many such metals they vanish.", "DFT can miss strong correlation in the 5f bands of uranium, so the real states at the Fermi level may be quite different.", "r²SCAN can give a metal moments that are too large, or that the real one lacks, and can choose the wrong order."], "caution": "Some of these results are doubtful; see the notes after them.", "values": {"magnetic_order": "antiferromagnetic", "kind_of_order_is_decided_in_this_method": false, "net_moment_μB_per_formula_unit": 0.0, "site_moments_μB": {"U1": [2.12, -2.12], "U2": [2.33, -2.33, 2.3, -2.3]}, "with_spin_orbit": {"sizes_of_spin_moments_μB": {"U": {"from": 1.94, "to": 2.12}}}, "without_it_on_the_same_k_points": {"sizes_of_spin_moments_μB": {"U": {"from": 2.12, "to": 2.33}}}, "list_of_orders_from_another_structure_or_filling": [{"order": "spins opposed in all of the U2–U2 pairs at 3.48 Å, half of the U1–U2 pairs at 3.81 Å, none of the U1–U1 pairs at 5.46 Å and all at 5.55 Å", "energy_meV_per_magnetic_atom": -36}, {"order": "the ground state's order (spins opposed in none of the U2–U2 pairs at 3.48 Å, half of the U1–U2 pairs at 3.81 Å, all of the U1–U1 pairs at 5.46 Å and all at 5.55 Å)", "energy_meV_per_magnetic_atom": -32}, {"order": "spins opposed in half of the U2–U2 pairs at 3.48 Å, 1/4 of the U1–U2 pairs at 3.81 Å, none of the U1–U1 pairs at 5.46 Å and none at 5.55 Å", "energy_meV_per_magnetic_atom": -31}, {"order": "parallel spins", "energy_meV_per_magnetic_atom": 0}]}, "structure": {"cell": {"a": 7.732, "c": 11.087}, "sites": [["U", "4a", 0, 0, 0], ["U", "8c", 0.159, 0.659, 0.224], ["Al", "8c", 0.1363, 0.6363, 0.9193], ["Si", "4a", 0, 0, 0.2519], ["Si", "8c", 0.1508, 0.6508, 0.5345]], "relaxed_in": "r²SCAN", "starting_structure": "a calculated one from the Materials Project"}, "ground_state": {"method": "r²SCAN", "program": "dft", "energy_above_hull_meV_per_atom": 7}, "notes_on_the_results": {"notes": ["By their coarse meshes of k-points, the list's energies can be several meV off.", "The magnetic order is undecided, since the lowest states are too close to rank with confidence. One of them has a net moment of 8.0 μB per formula unit, and the values are for another. Spins are parallel out to 3.48 Å, and opposed in half of the U1–U2 pairs at 3.83 Å and in all of the U2–U2 pairs at 4.11 Å.", "This is the lowest state found from 19 collinear starts. The list's distances and energies, per U, are from rougher runs with fewer k-points, on the structure to which parallel spins first relaxed. With the two compared states relaxed and with the full k-points, this state lies 0.1 meV per U below parallel spins. The order that is lowest in the list ends 2.8 meV per U above this one. The list leaves out further states, from −29 up.", "Parallel spins gain 43 meV per U by a distortion that changes the crystal's symmetry, to which an opposed order led, and the comparison allows for that. Much of that gain may come from another filling of the f orbitals, and not from the atoms' moves.", "A distortion to a lower symmetry strains the crystal by up to 0.2% and shifts atoms by up to 0.02 Å, which is averaged out in the structure that is given.", "The list is from before parallel spins gained 43 meV per U, so its differences hold much of that gain, and aren't couplings of the spins.", "Spin–orbit coupling takes the ground state's density of states at the Fermi level from 0.62 to 0.79 per eV per atom. So large a change may come from a sharp peak, and is then unreliable."]}}